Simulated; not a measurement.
{"formula": "WNi2Cu", "space_group": "P4/mmm", "property": "optical response and colour of a metal", "method": {"name": "r²SCAN", "program": "dft", "known_error": "In our tests on 21 metals, its reflectance near 633 nm missed the measured one by 4 percentage points in the median, but by 19 to 28 in copper, TiN and AuAl₂, and in an earlier test by 38 in VN."}, "notes": ["The spectrum is that of independent particles, without local fields or spin–orbit coupling. The free electrons' damping isn't calculated, but taken as 0.1 eV. The transitions between bands are smeared by 0.1 eV, and their lifetimes, which would smooth peaks and dips, are left out.", "A reflectance is a flat surface's at normal incidence, and the colour is that of its mirror reflection in daylight. They and ε are means over polarisations. The film is free-standing and has that mean ε, and the sunlight is AM1.5G. The sphere is far smaller than the wavelength, and a value for a range is a mean over photon energy. The dip is the lowest clear local minimum from 390 to 750 nm, and its place is only rough.", "r²SCAN puts the filled d bands of Cu too high, so any transitions from them begin too low, in a true metal by some tenths of an eV.", "The lowest plasmon is taken as the first energy at which ε₁ rises through zero with an ε₂ under 2, or under 5 if that zero is sharp. The strongest peak of energy loss can lie far higher. Over 8 eV ε₁ often grazes zero, so the plasmon can be many eV wide, and another zero could have counted. Its energy hasn't been tested against measurement."], "values": {"unscreened_plasma_energy_of_free_electrons_eV": 5.57, "least_unscreened_plasma_energy_over_polarisations_eV": 5.13, "polarisation_of_plasmon_and_onset": "across c", "lowest_plasmon_eV": 13.32, "interband_onset_eV": null, "reflectance_percent": {"450 nm": 52, "550 nm": 59, "633 nm": 65, "650 nm": 65}, "permittivity_at_633_nm": {"ε1": -10, "ε2": 23}, "dip_in_reflectance": {"wavelength_nm": 460, "reflectance_percent": 51}, "interband_ε2": {"0.5 eV": 74, "0.75 eV": 62, "1 eV": 48, "1.25 eV": 48, "1.5 eV": 36, "2 eV": 22, "3 eV": 24, "5 eV": 9.1}, "plasmonic_quality_−ε1/ε2_at_633_nm": 0.44, "colour_CIELAB": {"L*": 82, "a*": 3, "b*": 7, "C*": 7}, "sunlight_absorbed_by_an_opaque_piece_percent": 34, "daylight_through_a_10_nm_film_percent": 22, "width_of_hyperbolic_range_eV": 0.0, "absorption_of_a_small_sphere_in_water_um2_per_um3": {"400 to 700 nm": 12, "700 to 1350 nm": 3.6}, "mean_interband_ε2_from_800_to_2500_nm": 52}, "structure": {"cell": {"a": 2.652, "c": 6.832}, "sites": [["W", "1a", 0, 0, 0], ["Ni", "2h", 0.5, 0.5, 0.2632], ["Cu", "1b", 0, 0, 0.5]], "relaxed_in": "r²SCAN", "starting_structure": "a calculated one from the Alexandria database"}, "ground_state": {"method": "r²SCAN", "program": "dft", "energy_above_hull_meV_per_atom": 93, "magnetic_order": "none"}, "notes_on_the_results": {"notes": ["The free electrons' plasma energy is 5.57 eV (5.8 across c and 5.1 along c). The plasmon is given for light polarised across c, where the crystal conducts best. That polarisation's ε₁ first rises through zero at 2.70 eV, but with an ε₂ of 19 that is too damped to count as a plasmon. The lowest zero that is sharp, or has little loss, is the plasmon at 13.32 eV.", "Up to 8 eV, the mean ε₂ of the transitions between bands has a local peak of 24 at 3.0 eV. For light polarised across c, the ε₂ of the transitions between bands is already over 1 at 0.3 eV, the lowest energy that is looked at, so no onset is given. A clear window, in which it stays under 1 just above the plasmon, is looked for only where the plasmon lies under 5 eV.", "At 633 nm, by axis, ε is −16 + 24i across c and 0.89 + 21i along c. Depending on the polarisation, it reflects 71% across c and 54% along c, a contrast of 17 points.", "Between 0.5 and 5 eV, a small sphere of it in water absorbs with its most prominent peak at 2.52 eV, where its cross-section for each volume is 16 μm² per μm³ and ε is −2.0 + 17i for the polarisation that absorbs most. By 5 eV that cross-section has risen further, to 61. The sphere's plasmon needs ε₁ near −3.5 and a small ε₂.", "From 1.86 eV to 2.18 eV, ε₁ is negative for one polarisation and positive for another, and that is the widest of several such stretches. But to count as hyperbolic it has to be larger in size than ε₂ in both, and no such range is 0.05 eV wide. Within that stretch it comes nearest at 2.00 eV, where ε is −15 + 23i across c and 1.0 + 21i along c."]}, "run_times": {"this_property": ["r²SCAN single point with independent-particle optics (4 atoms, 1,280 k-points, 320-point k-mesh for the optics, 68 bands, k·p interpolation between the k-points): 49 s on 4 vCPUs (Intel Xeon)."]}}